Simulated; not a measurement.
{"formula": "ZnGeAs2", "space_group": "I-42d", "property": "point defect", "of": {"defect": "O on As's site"}, "method": {"name": "HSE06 supercell at one k-point, with the atoms held where r²SCAN left them after a search in PBEsol, and corrected for its size", "program": "VASP 6.6.1, with our DFT code for the band gap and the permittivities, our DFT code for the step to the valence-band top, and pydefect 0.10.1 for the correction", "known_error": "Twenty donors' levels were 0.13 eV from measured ones on average, but the eight deeper than 0.1 eV were 0.3 off and the worst 1.2. Any check of this hybrid's levels against measurement, here or in the notes, used r²SCAN's step from the supercell's highest filled level to the valence-band top. None was repeated with the hybrid's own step, which is used here. That step is calculated in our DFT code, and is taken to be the same in VASP."}, "notes": ["Charges from +1 to −1 were calculated, in a supercell of 48 atoms whose images lie 10.6 Å apart. There, at one k-point, VASP relaxed nine defect structures with PBEsol, and then, with r²SCAN, the best at each charge that the defect held. A relaxation stops, often at its first step in the second functional, once it is predicted to gain under 4 meV more in the first or 8 meV in the second, and that gain is counted. One that runs out of steps may have up to 50 meV left. The size correction (after Kumagai and Oba) uses a static permittivity of 15.0 to 15.5 by axis.", "Only the nearest neighbours are listed, so longer bonds may be left out."], "caution": "Some of these results are doubtful; see the notes after them.", "structure": {"cell": {"a": 5.672, "c": 11.203}, "sites": [["Zn", "4a", 0, 0, 0], ["Ge", "4b", 0, 0, 0.5], ["As", "8d", 0.2509, 0.25, 0.125]], "relaxed_in": "r²SCAN", "starting_structure": "a measured one from the Crystallography Open Database"}, "values": {"host_band_gap_eV": 1.03, "stable_charges": [1, 0, -1], "transition_levels": [{"charges": "+1/0", "above_valence_band_eV": 0.08, "below_conduction_band_eV": 0.96}, {"charges": "0/-1", "above_valence_band_eV": 0.48, "below_conduction_band_eV": 0.56}]}, "ground_state": {"method": "r²SCAN", "program": "our DFT code", "energy_above_hull_meV_per_atom": 0, "magnetic_order": "none"}, "notes_on_the_results": {"notes": ["VASP then ran HSE06 on three of the defect's structures and on the perfect cell, with the atoms held. Those are the states that were stable in r²SCAN or might become so, and the hybrid hasn't tested any other charge. The valence-band top is the perfect cell's highest level, moved by HSE06's own step from its k-point to the true top, and the gap of 1.0 eV is HSE06's by our DFT code. The step from the perfect cell's highest filled level to the valence-band top is 0.32 eV, by two HSE06 runs in our DFT code on r²SCAN's structures: the perfect supercell at its one k-point, and the crystal's own cell on a k-mesh. Having only one k-point shifts that level, usually downwards through the exact exchange, and counting the step from it cancels that error.", "As the Fermi level rises through the gap, the defect's charge goes from +1 to 0, then −1. (+1/0) lies 0.08 eV above the valence-band top and 0.96 eV below the conduction-band bottom. (0/−1) lies 0.48 eV above the valence-band top and 0.56 eV below the conduction-band bottom.", "Counting from the valence-band top, the study from r²SCAN's energies, in the same gap, has (0/−1) at 0.45 eV.", "At a charge of +1, it has 2 Ge at 2.05 to 2.08 Å and 2 Zn at 2.31 Å, where As had 2 Ge at 2.44 Å and 2 Zn at 2.45 Å. At a charge of 0, with one unpaired electron and 42% of the atoms' spin on one Ge, it has 1 Ge at 1.86 Å and 2 Zn at 2.06 Å, where As had 2 Ge at 2.44 Å and 2 Zn at 2.45 Å, and lies 0.6 Å off the site. At a charge of −1, it has 1 Ge at 1.85 Å and 2 Zn at 2.04 Å, where As had 2 Ge at 2.44 Å and 2 Zn at 2.45 Å, and lies 0.8 Å off the site.", "The level (+1/0) lies so near the valence-band top that the charge +1 may not be stable.", "The remaining notes are on the crystal's structure and ground state.", "Only estimates put some other structures of this formula higher, so one may still be lower. They rest partly on a stored DFT result in our DFT code's r²SCAN+rVV10, shifted by a fit to the scale of our DFT code's r²SCAN, and partly on a structure that a learned potential relaxed, and DFT didn't.", "At its size, the gap in r²SCAN is typically 20 to 40% too narrow, by our tests, and can be under half the real one."]}, "run_times": {"this_property": ["Our DFT code, r²SCAN single point (8 atoms, 75 k-points): 9 s on 4 vCPUs (AMD EPYC).", "Our DFT code, HSE06 single point with band energies (8 atoms, 75 k-points, bands at 2 k-points): 41 s on 16 vCPUs (AMD EPYC).", "Our DFT code, r²SCAN single point with band energies (8 atoms, 5×5×5 k-mesh, bands at 4 k-points): 22 s on 4 vCPUs (AMD EPYC).", "Our DFT code, r²SCAN DFPT Γ-point phonons, permittivity and Born charges with their ground state (8 atoms, 200 k-points, 4,320-point k-mesh for the field's response in a reduced basis): 29 min on 32 vCPUs (Intel Xeon).", "pydefect, finite-size charge corrections, 10 runs: 2 to 3 s each on 4 vCPUs (AMD EPYC), summing to 21 s.", "Its runs, timed or not, include those on the perfect crystal, and the semilocal search for the defect's structures."]}}